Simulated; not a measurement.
{"formula": "SrLa2O4", "space_group": "Cmcm", "property": "band gap under pressure", "method": {"name": "r²SCAN, from cells of slightly less and more volume with the shape and atoms relaxed, at 0 K", "program": "dft", "known_error": "In our tests of r²SCAN on nine mostly stiff crystals without moments, the gap's dE/d ln V was on average 1.0 eV from the measured one and its dE/dP 7 meV per GPa, though a soft crystal's error per GPa can be many times that."}, "notes": ["The remaining notes are on the crystal's structure and ground state.", "The gap in r²SCAN is typically 20 to 30% too narrow, by our tests."], "caution": "The crystal's structure or ground state is in some doubt; see the notes after the results.", "values": {"gap_slope_with_pressure_meV_per_GPa": -39.1, "gap_slope_with_log_volume_eV": 3.89, "least_direct_gap_slope_with_log_volume_eV": 3.48, "hydrostatic_bulk_modulus_GPa": 99.4}, "structure": {"cell": {"a": 3.558, "b": 11.897, "c": 11.508}, "sites": [["Sr", "4c", 0, 0.113, 0.25], ["La", "8f", 0, 0.3682, 0.075], ["O", "4a", 0, 0, 0], ["O", "4c", 0, 0.4705, 0.25], ["O", "8f", 0, 0.2667, 0.6112]], "relaxed_in": "r²SCAN", "starting_structure": "a calculated one from the Materials Project"}, "ground_state": {"method": "r²SCAN", "program": "dft", "energy_above_hull_meV_per_atom": 78, "band_gap_eV": 3.11, "magnetic_order": "none"}, "notes_on_the_results": {"notes": ["With 2% less and more volume (steps of 0.02 in ln V), and the shape and atoms relaxed, the pressure changes by +2.09 and −1.89 GPa, which is a bulk modulus of 99.4 GPa. Each 1% of volume changes a by 0.33%, b by 0.23% and c by 0.45%.", "The r²SCAN gap changes by −77 meV when squeezed and by +79 meV when stretched, so dE/d ln V is 3.89 eV and dE/dP is −39.1 meV per GPa.", "The least direct gap changes by −69 meV when squeezed and by +70 meV when stretched, so its dE/d ln V is 3.48 eV and its dE/dP is −35.0 meV per GPa.", "The remaining notes are on the crystal's structure and ground state.", "Another structure of this formula, one from the Materials Project in space group Pnma, lies 35 meV per atom below the crystal."]}, "run_times": {"this_property": ["r²SCAN relaxation in a fixed cell, 6 runs (14 atoms, 192 k-points): from 10 s (1 step) to 21 s (5 steps) on 16 vCPUs (AMD EPYC), summing to 96 s.", "r²SCAN single point with band energies, 3 runs (14 atoms, 48 k-points, bands at 31 k-points): 16 to 17 s each on 4 vCPUs (AMD EPYC), summing to 49 s.", "Together these used 29 vCPU-minutes."]}}